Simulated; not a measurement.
{"fragment": "AlCl3", "formula": "AlCl3", "covered_by": "I*, 9 in the cell, or 6.4 a nm²", "face": "Al₃Ti(110)", "about": "Part of a network of reactions for the thermal atomic layer deposition of Al3Ti on itself. The slab was cut from the crystal at rev-vdW-DF2's lattice (a = 3.833, c = 8.610 Å), and is 8.1 Å thick, with its lowest 57% of atoms held and Al outermost. In rev-vdW-DF2 it had the lowest surface energy of 23 endings of 9 low-index faces that aren't polar, each in its smallest cell, at chemical potentials midway between those of the film's equilibria with its two neighbouring solids. In rev-vdW-DF2's tests of this slab with Cl, CO and an adatom, a finer k-mesh than the energies' moved an energy of adsorption by up to 0.03 eV (1.9%), a wider cell (where the site was the same) by 0.007 eV (0.5%), and more held layers by 0.07 eV (4.5%), where the percentages are of those energies' mean size.", "method": "Plane-wave PAW DFT in our DFT code. rev-vdW-DF2 made the structures and vibrations, from starts that learned potentials proposed, and r²SCAN+rVV10, optB88-vdW and RPBE are single points on those structures. optB88-vdW is close kin to rev-vdW-DF2, so their agreement shows little. RPBE has no dispersion, so it binds large fragments too weakly, to the slab and to each other. A star marks what is adsorbed. Energies are electronic, with no zero-point energy unless they say so. PET-MAD ran with D3 dispersion. The slab is Al66Ti18, with its lowest 48 atoms held, in a cell of 1.40 nm² by 27.5 Å, with a dipole correction. Its k-mesh is 2×2 shifted for structures and 3×3 shifted for energies, which are extrapolated from a Gaussian smearing of 0.2 eV. Each energy had a search for lower electronic states. rev-vdW-DF2's also tested for a magnet, and the other methods have spin only where it found one. In a bond or a structure the slab's atoms are marked (s) and the layer's (l), and z is from the slab's highest atom under the layer alone. Atoms count as bonded within 1.22 times the sum of their covalent radii plus 0.1 Å, and hollows of different stacking aren't told apart. Wavenumbers are with the slab held still, so by the reduced mass the stretch of a bond to one of its atoms is too low, by up to about half where that atom is much the lighter. The layer is held still too, so the stretch of a heavy atom's bond to one of its light atoms can be several times too low. The layer's copies are spectators, and whatever the equation names is added to them. Every structure has that same count, which stay whole on the slab but are arranged anew, and its energy is taken against the layer alone, as its own search arranged it, which needn't be the lowest way. What is added can squeeze the spectators into the rest of a small cell, which can cost more than on a wide face at this coverage. Only a metal atom that is added, bare or in a complex, may bond to spectators, and not if one of its ligands is their like. Any other bond to one counts as another species, and so as another step. Whether such a layer would form, or last at a process's temperature, isn't tested here.", "the_layer_alone_in_rev-vdW-DF2": {"copies_by_their_bonds": {"I to 1 Al": 3, "I to 1 Al and 1 Ti": 2, "I to 2 Al and 1 Ti": 2, "I to 2 Al": 2}}, "known_errors": ["Against 9 binding energies of H, O and small molecules on Ru, Rh and Ir, derived from measurements, the mean absolute error was 0.33 eV (29% of the mean size) in rev-vdW-DF2, 0.49 (43%) in r²SCAN+rVV10, 0.33 (29%) in optB88-vdW and 0.29 (25%) in RPBE. In rev-vdW-DF2, all of them were too strong. RPBE's error is mostly that of NH₃ and two alkanes, which it binds too weakly or not at all. In rev-vdW-DF2, 7 differences between them of over 0.2 eV (0.61 on average) were 25% off, and 100% had the right sign. So rev-vdW-DF2 missed our pass mark (0.2 eV and 25%, with differences under 50% off and 85% right in sign). Trends between faces are barely tested. No measured case had a halogen, a precursor or a large ligand, or was on Mo or a compound.", "In all 26 whole reactions that were checked against tabulated enthalpies (of metal halides, carbonyls and RuO₄), all four methods put the way from the gaseous precursor to the film too far uphill, by a mean 1.6 to 1.9 eV a molecule (47% to 57% of the mean size). Their spread doesn't show this error, and how it's shared among the steps is unknown.", "That check is of clean faces. Among spectators only two values were checked, water's binding among O on Ru and CO's barrier to burning among O on Rh (with 0.44 of a layer, against the measured 0.5), and the mean absolute error was 0.18 eV (20% of the mean size) in rev-vdW-DF2, 0.33 (37%) in r²SCAN+rVV10, 0.18 (21%) in optB88-vdW and 0.27 (30%) in RPBE. These are too few for a pass.", "A lower arrangement may exist. A fragment that is no step's reactant has seldom had such a start.", "Of 161 random states and tops on covered faces, a search twice as long from another seed found one lower by over 0.1 eV for 29 (18%), by 1.12 eV at most, and only a higher one for 25. It found one for 1 of the 2 that had none.", "In 14 random cases with no spin in the narrower cells, VASP's r²SCAN+rVV10 gave the saddles' heights over their two ends within 0.008 eV of this program's on average (1.0% of their mean size), and 0.04 eV at worst."], "search": "The learned potential PET-MAD relaxed 56 starts, and then 72 changes to the lowest. The starts brought the free molecule down onto the layer or into a hole in it, or took its poses from the clean face, so a lower form may lie behind a barrier. Some were set aside, as it broke up (4 starts); a spectator rose out of contact with the slab (3 starts); one of the slab's atoms left its site (3 starts); two spectators came within bonding distance (1 start). Another learned potential relaxed the lowest again. DFT relaxed 5 of the proposed structures.", "reaction": "AlCl3(g) → AlCl3*", "its_energy_eV": {"covered": {"rev-vdW-DF2": -0.8, "r²SCAN+rVV10": -0.9, "optB88-vdW": -0.91, "RPBE": -0.14, "range": "0.77 eV, 112% of their mean size (0.11 eV without RPBE)", "signs": "agree"}, "clean": {"rev-vdW-DF2": -2.06, "r²SCAN+rVV10": -2.14, "optB88-vdW": -2.05, "RPBE": -1.22}}, "rise_from_the_clean_face_eV": {"rev-vdW-DF2": 1.27, "r²SCAN+rVV10": 1.25, "optB88-vdW": 1.14, "RPBE": 1.08, "range": "0.19 eV, 16% of their mean size (0.13 eV without RPBE)", "signs": "agree"}, "entrance": {"about": "A rough estimate of what it costs to get through the layer. PET-MAD pressed the molecule through the layer onto the slab and lifted it off in several ways, and DFT relaxed only the highest point of the lowest one or two, with the height of its centre held and springs that keep its bonds from stretching far, which can raise it. A point whose layer then moved by over 0.8 Å is passed over, so the easiest way in may be lower. It lay 2.7 Å from the slab. That is no saddle, it includes any rearranging of the layer, and the factor has no entropy. The layer moved by up to 0.4 Å in that relaxation, so a point further in may lie higher.", "above_the_free_molecule_eV": {"rev-vdW-DF2": 0.75, "r²SCAN+rVV10": 0.89, "optB88-vdW": 0.8, "RPBE": 2.4, "range": "1.65 eV, 136% of their mean size (0.14 eV without RPBE)", "signs": "agree"}, "°C": [200, 300, 400], "log10_Boltzmann_factor": {"rev-vdW-DF2": [-8.0, -6.6, -5.6], "r²SCAN+rVV10": [-9.5, -7.8, -6.7], "optB88-vdW": [-8.5, -7.1, -6.0], "RPBE": [-25.5, -21.1, -17.9], "range": [17.5, 14.5, 12.3], "range_without_RPBE": [1.5, 1.2, 1.1]}}, "in_rev-vdW-DF2": {"bonded": "it lies clear of the slab; Al to a spectator's I", "bonded_on_the_clean_face": "Al to 4 Al and 1 Ti; Cl to 1 Al (×2)", "bonds_to_the_slab_Å": "none, and the nearest contact is 4.84 Å", "own_bonds_Å": {"Al1–Cl2": 2.13, "Al1–Cl3": 2.11, "Al1–Cl4": 2.14}, "bader_charge_e": -0.08, "bader_charges_e": {"Al1": 2.33, "Cl2": -0.81, "Cl3": -0.8, "Cl4": -0.81}, "work_function_eV": {"the_layer_alone": 5.03, "with_it": 5.83}, "wavenumbers_cm-1": "21 39 41 76 81 85 141 144 216 361 515 550", "to_the_nearest_spectators_Å": ["Al1–I(l) 2.75", "Cl2–I(l) 3.64", "Cl4–I(l) 3.76"], "structure_Å": "Al1 0.00 0.00 4.68; Cl2 2.07 -0.48 4.77; Cl3 -0.75 1.30 6.16; Cl4 -1.24 -1.67 4.19; I(l) -0.20 1.68 2.51; I(l) 1.43 -2.28 1.68; I(l) -3.82 -0.52 1.71"}, "notes": ["AlCl3* is bound differently on the clean face (Al to 4 Al and 1 Ti; Cl to 1 Al (×2)), so the two faces' values are of unlike states."], "doubts": ["Some of these results are doubtful; see the notes after them."], "notes_on_the_results": {"doubts": ["In rev-vdW-DF2 1 of 5 starts of AlCl3* didn't stay as they were. The lowest of those moved an atom of the surface by 2.0 Å, 0.26 eV below the given state, which may be short-lived."]}, "run_times": ["a search for a fragment's layers with the learned potential PET-MAD (102 atoms): 2,331 s on 16 vCPUs (AMD EPYC).", "anneals by molecular dynamics, and relaxations with a learned potential, and not DFT (93 atoms): 126 s on one shared H100.", "relaxations with a learned potential, and not DFT, 2 runs (93 to 97 atoms): 2 to 3 s each on one shared H100.", "rev-vdW-DF2 relaxation of a slab in our DFT code, 9 runs (93 to 97 atoms): 80 to 468 s each on 16 vCPUs (AMD EPYC, Intel Xeon).", "rev-vdW-DF2 single point on a slab in our DFT code, with a search for lower electronic states, 6 runs (93 to 97 atoms): 19 to 352 s each on 16 vCPUs (AMD EPYC, Intel Xeon).", "a search for a fragment's poses with the learned potential PET-MAD (88 atoms): 512 s on 16 vCPUs (AMD EPYC).", "a search for a fragment's poses among spectators with the learned potential PET-MAD (97 atoms): 1,309 s on 16 vCPUs (Intel Xeon).", "r²SCAN+rVV10 single point on a slab in our DFT code, with a search for lower electronic states, 4 runs (93 to 97 atoms): 106 to 222 s each on 16 vCPUs (AMD EPYC, Intel Xeon).", "optB88-vdW single point on a slab in our DFT code, with a search for lower electronic states, 4 runs (93 to 97 atoms): 40 to 70 s each on 16 vCPUs (AMD EPYC, Intel Xeon).", "RPBE single point on a slab in our DFT code, with a search for lower electronic states, 4 runs (93 to 97 atoms): 32 to 51 s each on 16 vCPUs (AMD EPYC, Intel Xeon).", "rev-vdW-DF2 force constants of an adsorbate by finite differences in our DFT code (97 atoms): 686 s on 16 vCPUs (Intel Xeon).", "rev-vdW-DF2 relaxation with a molecule's height held in our DFT code, with the learned potential PET-MAD choosing the steps, 2 runs (97 atoms): 53 to 63 s each on 16 vCPUs (AMD EPYC)."]}